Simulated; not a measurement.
{"material": "amorphous Si₀.₈P₀.₂O₂.₁ on monolayer MoSe₂", "family": "amorphous insulators on monolayer channels", "design": {"channel": "MoSe2", "host": "Si", "guest": "P", "share": 0.2, "nitrogen": 0}, "what": "one cell of amorphous Si₀.₈P₀.₂O₂.₁", "formula": "O84P8Si32", "method": "Quenched from the melt with the learned potential PET-MAD, which also gave the vibrations, and relaxed with its cell in r²SCAN (our DFT code). The gap with vibrations is from one snapshot, so its difference from the gap at rest is noisy. A gap is at Γ. It passes over one filled level for every 20 anions, and up to as many empty ones that are spread over fewer than ten atoms. The optical permittivity is from r²SCAN in VASP.", "check_against_measurements": {"summary": "This method failed its check, against 20 barriers for holes by photoemission on MoS₂ and WS₂ of one or more layers. A change of insulator was 1.31 eV off (root mean square), where 0.5 was allowed and predicting no change gives 1.28. The values were 1.0 eV off, and the worst, one each of TiO₂ and ZnO, 2.5 eV. Three changes of channel on silica were 0.95 eV off, against 0.57. Six conduction edges by internal photoemission were from 0.4 eV too low to 1.4 eV too high. These figures are from before hydrogen was tethered to the anions in the melt. The channel's gap, which the barrier for electrons subtracts, is unchecked, as are the density, the permittivity and the bonds.", "properties": {}}, "caveats": ["By our own rule, a cell is partly crystallised if its cations' strongest Bragg peak is over half a perfect crystal's. Glassy ones have 0.15 to 0.4 of it, and some lie between.", "The hybrid's gaps of these glasses can miss those of real films by about 2 eV either way. Silica's is 9.9 eV against a measured 8.9 (Afanas'ev and Stesmans, 2000)."], "quench_ps": 13.8, "partly_crystallised": false, "density_g_cm3": 2.327, "optical_permittivity_zz": 2.197, "gap_ev": {"r2scan": 4.986, "hse06": 6.115, "dielectric_dependent_pbe0": 8.998, "dielectric_dependent_pbe0_with_vibrations": 8.837}, "cations": {"P": {"anions_around": 4.0, "median_bond_angstrom": 1.537}, "Si": {"anions_around": 4.031, "median_bond_angstrom": 1.621}}, "largest_force_left_ev_angstrom": 0.054, "structure_from_learned_potential": {"lattice_angstrom": [[12.102, 0.0, 0.0], [0.0, 12.102, 0.0], [0.0, 0.0, 12.102]], "sites_fractional": [["O", 0.7212, 0.6774, 0.0951], ["O", 0.2109, 0.5684, 0.5102], ["O", 0.7327, 0.9933, 0.1318], ["O", 0.7564, 0.5738, 0.9099], ["Si", 0.7697, 0.6912, 0.9724], ["O", 0.8903, 0.3486, 0.2204], ["O", 0.9948, 0.2319, 0.8366], ["Si", 0.6226, 0.1759, 0.5908], ["Si", 0.1578, 0.8297, 0.3226], ["O", 0.262, 0.9101, 0.7208], ["O", 0.9366, 0.2393, 0.4089], ["O", 0.6414, 0.6715, 0.6535], ["Si", 0.6001, 0.2801, 0.3626], ["P", 0.4363, 0.4184, 0.6362], ["O", 0.5903, 0.6129, 0.2557], ["Si", 0.6474, 0.9028, 0.8551], ["O", 0.0524, 0.6509, 0.1435], ["O", 0.4072, 0.4753, 0.2169], ["O", 0.8909, 0.9845, 0.5791], ["Si", 0.0559, 0.1936, 0.7224], ["O", 0.5787, 0.4061, 0.3216], ["O", 0.7128, 0.7974, 0.9104], ["O", 0.5154, 0.8985, 0.8747], ["Si", 0.7639, 0.1169, 0.8704], ["O", 0.3976, 0.4592, 0.0103], ["O", 0.3521, 0.8649, 0.4816], ["P", 0.8383, 0.0543, 0.0967], ["O", 0.2649, 0.7186, 0.6482], ["O", 0.5537, 0.998, 0.2676], ["O", 0.3828, 0.058, 0.3958], ["O", 0.5375, 0.4277, 0.7115], ["Si", 0.7728, 0.6671, 0.6255], ["Si", 0.5148, 0.7146, 0.6391], ["O", 0.3648, 0.0878, 0.1842], ["O", 0.0457, 0.2162, 0.1467], ["O", 0.8078, 0.6358, 0.2941], ["P", 0.304, 0.9703, 0.4505], ["Si", 0.2817, 0.0548, 0.0852], ["O", 0.2965, 0.3024, 0.8777], ["O", 0.1612, 0.2755, 0.7064], ["Si", 0.5314, 0.4704, 0.9798], ["O", 0.4574, 0.7105, 0.7613], ["Si", 0.3122, 0.6059, 0.5893], ["O", 0.8422, 0.597, 0.7162], ["O", 0.7384, 0.4127, 0.7618], ["O", 0.2529, 0.5623, 0.1154], ["Si", 0.8593, 0.105, 0.6314], ["O", 0.1048, 0.6311, 0.9486], ["Si", 0.4538, 0.087, 0.284], ["O", 0.6003, 0.2314, 0.7089], ["Si", 0.4499, 0.8825, 0.9892], ["O", 0.2117, 0.9484, 0.3599], ["Si", 0.2868, 0.2551, 0.7518], ["Si", 0.7025, 0.6843, 0.2275], ["O", 0.7816, 0.6152, 0.505], ["O", 0.7185, 0.2391, 0.8733], ["O", 0.7089, 0.9149, 0.5138], ["O", 0.3516, 0.9707, 0.0073], ["O", 0.1664, 0.7615, 0.8157], ["Si", 0.0266, 0.709, 0.0255], ["Si", 0.8501, 0.315, 0.3534], ["O", 0.4462, 0.4278, 0.5158], ["O", 0.3453, 0.5079, 0.677], ["O", 0.9391, 0.9858, 0.1262], ["O", 0.1096, 0.3552, 0.9654], ["Si", 0.6358, 0.3313, 0.7935], ["O", 0.2665, 0.3532, 0.1083], ["O", 0.0655, 0.8366, 0.0326], ["O", 0.9864, 0.5848, 0.4349], ["O", 0.1286, 0.7464, 0.4203], ["O", 0.5208, 0.8411, 0.5998], ["O", 0.6751, 0.8153, 0.2487], ["O", 0.3996, 0.7594, 0.9766], ["Si", 0.8551, 0.5702, 0.4046], ["Si", 0.1723, 0.6332, 0.2005], ["Si", 0.6247, 0.9211, 0.1861], ["O", 0.1086, 0.0689, 0.722], ["O", 0.5884, 0.4647, 0.1011], ["O", 0.7535, 0.1571, 0.5715], ["O", 0.5119, 0.2056, 0.2921], ["O", 0.3769, 0.3073, 0.6715], ["O", 0.5219, 0.59, 0.9218], ["O", 0.2277, 0.7524, 0.2317], ["P", 0.331, 0.4622, 0.1165], ["Si", 0.0599, 0.9244, 0.1331], ["O", 0.312, 0.1224, 0.7428], ["Si", 0.6139, 0.9329, 0.6082], ["Si", 0.2316, 0.0353, 0.6811], ["O", 0.6736, 0.9118, 0.726], ["O", 0.5773, 0.2492, 0.4903], ["O", 0.1319, 0.5587, 0.7543], ["O", 0.2385, 0.1617, 0.0188], ["O", 0.9619, 0.1898, 0.6294], ["O", 0.8403, 0.1655, 0.1584], ["O", 0.9312, 0.4464, 0.8585], ["O", 0.2966, 0.6101, 0.8751], ["O", 0.5681, 0.3698, 0.9062], ["O", 0.8296, 0.0821, 0.7608], ["O", 0.0867, 0.835, 0.632], ["O", 0.8276, 0.4412, 0.3949], ["Si", 0.2235, 0.29, 0.9901], ["P", 0.1735, 0.6315, 0.8401], ["P", 0.8352, 0.8798, 0.5267], ["O", 0.8837, 0.8426, 0.4233], ["Si", 0.8187, 0.5053, 0.8108], ["O", 0.8307, 0.7901, 0.6221], ["O", 0.5425, 0.8871, 0.0869], ["O", 0.7275, 0.2577, 0.335], ["O", 0.1568, 0.5589, 0.308], ["O", 0.0513, 0.8682, 0.2523], ["O", 0.5629, 0.0548, 0.5929], ["O", 0.9058, 0.311, 0.0225], ["Si", 0.1164, 0.6126, 0.4259], ["P", 0.1862, 0.8075, 0.6929], ["O", 0.1691, 0.9975, 0.1268], ["O", 0.2473, 0.0397, 0.5453], ["P", 0.9349, 0.2632, 0.1394], ["Si", 0.4203, 0.6678, 0.8802], ["Si", 0.5472, 0.4901, 0.227], ["Si", 0.9857, 0.339, 0.9158], ["O", 0.9019, 0.711, 0.9843], ["O", 0.8513, 0.0841, 0.9749], ["O", 0.6758, 0.0226, 0.9051], ["O", 0.4344, 0.6511, 0.5525]]}, "structure_after_r2scan": {"lattice_angstrom": [[11.888, 0.248, -0.089], [0.248, 12.093, 0.038], [-0.089, 0.038, 12.367]], "sites_fractional": [["O", 0.7257, 0.6688, 0.0897], ["O", 0.2163, 0.5692, 0.508], ["O", 0.7254, 0.9944, 0.1239], ["O", 0.7628, 0.5863, 0.8986], ["Si", 0.7712, 0.6961, 0.9707], ["O", 0.8795, 0.3455, 0.2182], ["O", 0.9938, 0.226, 0.8429], ["Si", 0.62, 0.1767, 0.5916], ["Si", 0.1547, 0.8316, 0.3267], ["O", 0.2694, 0.9068, 0.72], ["O", 0.9509, 0.2351, 0.4028], ["O", 0.6478, 0.6716, 0.6505], ["Si", 0.6017, 0.2747, 0.3645], ["P", 0.4298, 0.4181, 0.6437], ["O", 0.595, 0.6068, 0.2462], ["Si", 0.6412, 0.9099, 0.8549], ["O", 0.0534, 0.6574, 0.1431], ["O", 0.4111, 0.4735, 0.2109], ["O", 0.8946, 0.9795, 0.5826], ["Si", 0.0538, 0.1917, 0.7289], ["O", 0.5794, 0.4009, 0.3191], ["O", 0.7068, 0.8057, 0.9173], ["O", 0.5073, 0.91, 0.875], ["Si", 0.7649, 0.1164, 0.8648], ["O", 0.3975, 0.4618, 0.0083], ["O", 0.3516, 0.8573, 0.4781], ["P", 0.8299, 0.0566, 0.0918], ["O", 0.2622, 0.7167, 0.6493], ["O", 0.555, 0.9915, 0.2668], ["O", 0.383, 0.05, 0.3955], ["O", 0.5334, 0.4282, 0.717], ["Si", 0.7795, 0.6637, 0.6181], ["Si", 0.5178, 0.7165, 0.6418], ["O", 0.3638, 0.0873, 0.1882], ["O", 0.0341, 0.2069, 0.1429], ["O", 0.813, 0.6293, 0.2902], ["P", 0.3031, 0.9667, 0.4513], ["Si", 0.2778, 0.0558, 0.0924], ["O", 0.2979, 0.2958, 0.8819], ["O", 0.1567, 0.2748, 0.7149], ["Si", 0.534, 0.4662, 0.9801], ["O", 0.4652, 0.7119, 0.7632], ["Si", 0.3148, 0.6068, 0.589], ["O", 0.8506, 0.5896, 0.7064], ["O", 0.7345, 0.42, 0.7624], ["O", 0.2533, 0.5674, 0.1155], ["Si", 0.8611, 0.0997, 0.6346], ["O", 0.1113, 0.6432, 0.9506], ["Si", 0.4534, 0.083, 0.2875], ["O", 0.6023, 0.2353, 0.7061], ["Si", 0.4469, 0.8853, 0.9877], ["O", 0.204, 0.9501, 0.3669], ["Si", 0.2861, 0.252, 0.7575], ["Si", 0.707, 0.6775, 0.2191], ["O", 0.7839, 0.6154, 0.4985], ["O", 0.7271, 0.2425, 0.8641], ["O", 0.7076, 0.9159, 0.5206], ["O", 0.3435, 0.9706, 0.0125], ["O", 0.1604, 0.7676, 0.8099], ["Si", 0.0297, 0.7182, 0.0274], ["Si", 0.8559, 0.3085, 0.3535], ["O", 0.4382, 0.4265, 0.5258], ["O", 0.3413, 0.5118, 0.682], ["O", 0.9333, 0.99, 0.1294], ["O", 0.1056, 0.3543, 0.9683], ["Si", 0.6351, 0.3354, 0.7902], ["O", 0.2688, 0.3569, 0.1049], ["O", 0.0681, 0.8442, 0.0381], ["O", 0.9904, 0.5773, 0.4325], ["O", 0.1239, 0.7456, 0.4189], ["O", 0.5179, 0.8439, 0.6036], ["O", 0.6802, 0.8097, 0.2384], ["O", 0.4033, 0.7618, 0.9721], ["Si", 0.8573, 0.5636, 0.4015], ["Si", 0.1745, 0.6382, 0.203], ["Si", 0.6246, 0.9184, 0.181], ["O", 0.1133, 0.0675, 0.725], ["O", 0.593, 0.4544, 0.0994], ["O", 0.7525, 0.1513, 0.5728], ["O", 0.5124, 0.1994, 0.2979], ["O", 0.373, 0.3091, 0.6802], ["O", 0.5267, 0.5872, 0.9244], ["O", 0.2292, 0.7548, 0.2378], ["P", 0.3324, 0.4645, 0.1128], ["Si", 0.0583, 0.9292, 0.1383], ["O", 0.3177, 0.12, 0.7417], ["Si", 0.6113, 0.9339, 0.6126], ["Si", 0.2378, 0.0337, 0.6809], ["O", 0.6713, 0.9088, 0.7292], ["O", 0.5751, 0.2493, 0.4897], ["O", 0.127, 0.5629, 0.7626], ["O", 0.2349, 0.1635, 0.0253], ["O", 0.9582, 0.189, 0.6365], ["O", 0.8222, 0.1707, 0.1464], ["O", 0.9313, 0.4437, 0.8559], ["O", 0.3004, 0.6165, 0.8709], ["O", 0.5688, 0.3664, 0.9052], ["O", 0.8331, 0.0734, 0.761], ["O", 0.0894, 0.8487, 0.6265], ["O", 0.8289, 0.4361, 0.3941], ["Si", 0.2243, 0.2905, 0.9918], ["P", 0.1729, 0.6385, 0.8407], ["P", 0.8374, 0.8789, 0.5284], ["O", 0.8829, 0.8454, 0.4246], ["Si", 0.8198, 0.5085, 0.805], ["O", 0.8381, 0.7849, 0.618], ["O", 0.5412, 0.8876, 0.0837], ["O", 0.7319, 0.2498, 0.3417], ["O", 0.1625, 0.5614, 0.3068], ["O", 0.0472, 0.8716, 0.254], ["O", 0.5585, 0.0581, 0.5979], ["O", 0.8976, 0.3161, 0.0213], ["Si", 0.119, 0.6113, 0.4227], ["P", 0.1867, 0.8119, 0.6911], ["O", 0.1663, 0.0019, 0.1364], ["O", 0.2534, 0.0376, 0.548], ["P", 0.9229, 0.2623, 0.1358], ["Si", 0.4253, 0.67, 0.8786], ["Si", 0.553, 0.4841, 0.2221], ["Si", 0.9811, 0.3354, 0.918], ["O", 0.9031, 0.7221, 0.9848], ["O", 0.848, 0.0797, 0.9721], ["O", 0.6684, 0.032, 0.8959], ["O", 0.4386, 0.6502, 0.5586]]}, "run_times": ["r²SCAN and HSE06 on the channel in our DFT code, 2 runs (3 to 12 atoms): 10 to 58 s each on 16 vCPUs (AMD EPYC).", "melt, quench and vibrations of the glass with PET-MAD, 6 runs (124 atoms): 1,257 to 6,115 s each on 4 vCPUs (AMD EPYC, Intel Xeon).", "r²SCAN relaxation of the glass in our DFT code, 6 runs (124 atoms): 129 to 330 s each on 16 vCPUs (AMD EPYC, Intel Xeon).", "levels of the glass in our DFT code, once with HSE06 and twice with dielectric-dependent PBE0, 6 runs (124 atoms): 301 to 378 s each on 16 vCPUs (AMD EPYC).", "melt and quench of the film with PET-MAD, 16 runs (136 atoms): 2,021 to 2,510 s each on 4 vCPUs (AMD EPYC).", "relaxation of the sheet on the film with PET-MAD and D3, 16 runs (172 atoms): 573 to 1,009 s each on 4 vCPUs (AMD EPYC).", "r²SCAN+rVV10 relaxation of the stack in our DFT code, 16 runs (172 atoms): 79 to 192 s each on 16 vCPUs (AMD EPYC, Intel Xeon)."]}